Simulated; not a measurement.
{"series": "A molecule breaks one of a surface atom's bonds (the etchant: H₂O; the proton's relay: a group of the surface; the surface: α-quartz SiO₂(0001) with 9.7 geminal silanols per nm²; the site: 1; the atom's end groups at first: (OH)₂; the kind of bond: one to the solid; the earlier steps' gas: H₂O)", "what_changes": "the number of earlier steps on that atom", "about": "These values are gathered from the members' own records, and the series may have further members that aren't given here. A pair of members is compared in the methods that have both. The methods disagree on it if two put it in opposite orders, each by more than any stated margin, and it's otherwise too close to tell if one is within that margin. Signs are counted likewise. A percentage is null where the mean size is within the margin. Agreement between methods doesn't show that they're right.", "quantities": [{"quantity": "the barrier from the lowest earlier minimum on the surface to the saddle, in eV", "methods_and_checks": ["Plane-wave PAW DFT on slabs in VASP 6.6.1, with no zero-point terms. A learned potential proposed the structures, r²SCAN+rVV10 converged them, and any other method is a single point on those. Where 17 saddles from the same search were set against experiments, mostly for small molecules on silicon and metals, r²SCAN+rVV10's energy from the gas was off by 0.38 eV on average (70% of their mean size), and too low in 16. Against seven measured activation energies of eliminations from silanes, halodisilanes and germanes in the gas, r²SCAN+rVV10 with zero-point terms was off by 0.18 eV on average (8%), and missed our mark on the changes between like reactions (0.28 eV off, or about 100% of their mean size). On those molecules ωB97M-V (7%) and CCSD(T) (5%) met our marks. The highest step of one atom's removal didn't predict the measured activation energies of eight whole etches of Si and SiO₂, and missed our mark. Three of those, all by halogens or their atoms, had a stage for which no path to a stable product was found, and the other five were off by 0.8 eV on average (about 80%). These checks, and any counts of repeated searches, are from calculations in our DFT code, another code. The quickest 26 of 28 steps that were searched afresh in both codes had the same sort of outcome, though in one a search found only a part of the path. Their r²SCAN+rVV10 barriers and other energies differed by a mean 0.018 eV (under 2%), and by at most 0.05 eV but for two reaction energies (0.13 and 0.28 eV), whose searches probably found different products. The other 2 weren't compared. RPBE has no dispersion term, so can put a state that dispersion binds, as it does a large adsorbed molecule, far too high. The methods' agreement is therefore also counted without it. A value “on a cluster” is a hybrid's on the slab, corrected to the named method on a cluster that is cut from it, and so isn't independent of that hybrid's."], "members": [{"member": "0, (*O)₂Si(OH)₂, bond to *O (a back bond)", "note": "Its own record lists a doubt.", "r²SCAN+rVV10": 1.93, "CCSD(T) on a cluster": 2.18, "HSE06-D3(BJ)": 2.09, "rev-vdW-DF2": 1.92, "RPBE": 2.34, "ωB97M-V on a cluster": 2.13}, {"member": "1, (*O)Si(OH)₃, bond to *O (a back bond)", "note": "Its own record lists a doubt.", "r²SCAN+rVV10": 1.7, "CCSD(T) on a cluster": 1.93, "HSE06-D3(BJ)": 1.86, "rev-vdW-DF2": 1.67, "RPBE": 2.01, "ωB97M-V on a cluster": 1.87}], "agreement": {"margin": 0.03, "all methods but CCSD(T) on a cluster and RPBE and ωB97M-V on a cluster": {"on_each_member's_sign": {"agree": 2, "disagree": 0}, "on_each_pair's_order": {"agree": 1, "disagree": 0}}, "all methods": {"on_each_member's_sign": {"agree": 2, "disagree": 0}, "on_each_pair's_order": {"agree": 1, "disagree": 0}}, "HSE06-D3(BJ) against r²SCAN+rVV10": {"on_each_member's_sign": {"agree": 2, "disagree": 0}, "on_each_pair's_order": {"agree": 1, "disagree": 0}, "mean_difference": 0.16, "mean_absolute_difference_as_percent_of_the_mean_size": 8.8, "mean_absolute_difference_in_changes_between_members_as_percent_of_their_mean_size": 0.0}, "rev-vdW-DF2 against r²SCAN+rVV10": {"on_each_member's_sign": {"agree": 2, "disagree": 0}, "on_each_pair's_order": {"agree": 1, "disagree": 0}, "mean_difference": -0.02, "mean_absolute_difference_as_percent_of_the_mean_size": 1.1, "mean_absolute_difference_in_changes_between_members_as_percent_of_their_mean_size": 8.7}, "CCSD(T) on a cluster against r²SCAN+rVV10": {"on_each_member's_sign": {"agree": 2, "disagree": 0}, "on_each_pair's_order": {"agree": 1, "disagree": 0}, "mean_difference": 0.24, "mean_absolute_difference_as_percent_of_the_mean_size": 13.2, "mean_absolute_difference_in_changes_between_members_as_percent_of_their_mean_size": 8.7}, "RPBE against r²SCAN+rVV10": {"on_each_member's_sign": {"agree": 2, "disagree": 0}, "on_each_pair's_order": {"agree": 1, "disagree": 0}, "mean_difference": 0.36, "mean_absolute_difference_as_percent_of_the_mean_size": 19.8, "mean_absolute_difference_in_changes_between_members_as_percent_of_their_mean_size": 43.5}, "ωB97M-V on a cluster against r²SCAN+rVV10": {"on_each_member's_sign": {"agree": 2, "disagree": 0}, "on_each_pair's_order": {"agree": 1, "disagree": 0}, "mean_difference": 0.185, "mean_absolute_difference_as_percent_of_the_mean_size": 10.2, "mean_absolute_difference_in_changes_between_members_as_percent_of_their_mean_size": 13.0}}}, {"quantity": "the largest rise on the whole way from the reactants to the products, any desorption included, in eV", "methods_and_checks": ["Plane-wave PAW DFT on slabs in VASP 6.6.1, with no zero-point terms. A learned potential proposed the structures, r²SCAN+rVV10 converged them, and any other method is a single point on those. Where 17 saddles from the same search were set against experiments, mostly for small molecules on silicon and metals, r²SCAN+rVV10's energy from the gas was off by 0.38 eV on average (70% of their mean size), and too low in 16. Against seven measured activation energies of eliminations from silanes, halodisilanes and germanes in the gas, r²SCAN+rVV10 with zero-point terms was off by 0.18 eV on average (8%), and missed our mark on the changes between like reactions (0.28 eV off, or about 100% of their mean size). On those molecules ωB97M-V (7%) and CCSD(T) (5%) met our marks. The highest step of one atom's removal didn't predict the measured activation energies of eight whole etches of Si and SiO₂, and missed our mark. Three of those, all by halogens or their atoms, had a stage for which no path to a stable product was found, and the other five were off by 0.8 eV on average (about 80%). These checks, and any counts of repeated searches, are from calculations in our DFT code, another code. The quickest 26 of 28 steps that were searched afresh in both codes had the same sort of outcome, though in one a search found only a part of the path. Their r²SCAN+rVV10 barriers and other energies differed by a mean 0.018 eV (under 2%), and by at most 0.05 eV but for two reaction energies (0.13 and 0.28 eV), whose searches probably found different products. The other 2 weren't compared. RPBE has no dispersion term, so can put a state that dispersion binds, as it does a large adsorbed molecule, far too high. The methods' agreement is therefore also counted without it. A value “on a cluster” is a hybrid's on the slab, corrected to the named method on a cluster that is cut from it, and so isn't independent of that hybrid's."], "members": [{"member": "0, (*O)₂Si(OH)₂, bond to *O (a back bond)", "note": "Its own record lists a doubt.", "r²SCAN+rVV10": 1.93, "CCSD(T) on a cluster": 2.18, "HSE06-D3(BJ)": 2.09, "rev-vdW-DF2": 1.92, "RPBE": 2.34, "ωB97M-V on a cluster": 2.13}, {"member": "1, (*O)Si(OH)₃, bond to *O (a back bond)", "note": "Its own record lists a doubt.", "r²SCAN+rVV10": 1.7, "CCSD(T) on a cluster": 1.93, "HSE06-D3(BJ)": 1.86, "rev-vdW-DF2": 1.67, "RPBE": 2.01, "ωB97M-V on a cluster": 1.87}], "agreement": {"margin": 0.03, "all methods but CCSD(T) on a cluster and RPBE and ωB97M-V on a cluster": {"on_each_member's_sign": {"agree": 2, "disagree": 0}, "on_each_pair's_order": {"agree": 1, "disagree": 0}}, "all methods": {"on_each_member's_sign": {"agree": 2, "disagree": 0}, "on_each_pair's_order": {"agree": 1, "disagree": 0}}, "HSE06-D3(BJ) against r²SCAN+rVV10": {"on_each_member's_sign": {"agree": 2, "disagree": 0}, "on_each_pair's_order": {"agree": 1, "disagree": 0}, "mean_difference": 0.16, "mean_absolute_difference_as_percent_of_the_mean_size": 8.8, "mean_absolute_difference_in_changes_between_members_as_percent_of_their_mean_size": 0.0}, "rev-vdW-DF2 against r²SCAN+rVV10": {"on_each_member's_sign": {"agree": 2, "disagree": 0}, "on_each_pair's_order": {"agree": 1, "disagree": 0}, "mean_difference": -0.02, "mean_absolute_difference_as_percent_of_the_mean_size": 1.1, "mean_absolute_difference_in_changes_between_members_as_percent_of_their_mean_size": 8.7}, "CCSD(T) on a cluster against r²SCAN+rVV10": {"on_each_member's_sign": {"agree": 2, "disagree": 0}, "on_each_pair's_order": {"agree": 1, "disagree": 0}, "mean_difference": 0.24, "mean_absolute_difference_as_percent_of_the_mean_size": 13.2, "mean_absolute_difference_in_changes_between_members_as_percent_of_their_mean_size": 8.7}, "RPBE against r²SCAN+rVV10": {"on_each_member's_sign": {"agree": 2, "disagree": 0}, "on_each_pair's_order": {"agree": 1, "disagree": 0}, "mean_difference": 0.36, "mean_absolute_difference_as_percent_of_the_mean_size": 19.8, "mean_absolute_difference_in_changes_between_members_as_percent_of_their_mean_size": 43.5}, "ωB97M-V on a cluster against r²SCAN+rVV10": {"on_each_member's_sign": {"agree": 2, "disagree": 0}, "on_each_pair's_order": {"agree": 1, "disagree": 0}, "mean_difference": 0.185, "mean_absolute_difference_as_percent_of_the_mean_size": 10.2, "mean_absolute_difference_in_changes_between_members_as_percent_of_their_mean_size": 13.0}}}, {"quantity": "the saddle's energy from the gas, in eV", "methods_and_checks": ["Plane-wave PAW DFT on slabs in VASP 6.6.1, with no zero-point terms. A learned potential proposed the structures, r²SCAN+rVV10 converged them, and any other method is a single point on those. Where 17 saddles from the same search were set against experiments, mostly for small molecules on silicon and metals, r²SCAN+rVV10's energy from the gas was off by 0.38 eV on average (70% of their mean size), and too low in 16. Against seven measured activation energies of eliminations from silanes, halodisilanes and germanes in the gas, r²SCAN+rVV10 with zero-point terms was off by 0.18 eV on average (8%), and missed our mark on the changes between like reactions (0.28 eV off, or about 100% of their mean size). On those molecules ωB97M-V (7%) and CCSD(T) (5%) met our marks. The highest step of one atom's removal didn't predict the measured activation energies of eight whole etches of Si and SiO₂, and missed our mark. Three of those, all by halogens or their atoms, had a stage for which no path to a stable product was found, and the other five were off by 0.8 eV on average (about 80%). These checks, and any counts of repeated searches, are from calculations in our DFT code, another code. The quickest 26 of 28 steps that were searched afresh in both codes had the same sort of outcome, though in one a search found only a part of the path. Their r²SCAN+rVV10 barriers and other energies differed by a mean 0.018 eV (under 2%), and by at most 0.05 eV but for two reaction energies (0.13 and 0.28 eV), whose searches probably found different products. The other 2 weren't compared. RPBE has no dispersion term, so can put a state that dispersion binds, as it does a large adsorbed molecule, far too high. The methods' agreement is therefore also counted without it. A value “on a cluster” is a hybrid's on the slab, corrected to the named method on a cluster that is cut from it, and so isn't independent of that hybrid's."], "members": [{"member": "0, (*O)₂Si(OH)₂, bond to *O (a back bond)", "note": "Its own record lists a doubt.", "r²SCAN+rVV10": 1.38, "CCSD(T) on a cluster": 1.71, "HSE06-D3(BJ)": 1.56, "rev-vdW-DF2": 1.4, "RPBE": 2.11, "ωB97M-V on a cluster": 1.64}, {"member": "1, (*O)Si(OH)₃, bond to *O (a back bond)", "note": "Its own record lists a doubt.", "r²SCAN+rVV10": 1.02, "CCSD(T) on a cluster": 1.35, "HSE06-D3(BJ)": 1.22, "rev-vdW-DF2": 1.03, "RPBE": 1.73, "ωB97M-V on a cluster": 1.27}], "agreement": {"margin": 0.03, "all methods but CCSD(T) on a cluster and RPBE and ωB97M-V on a cluster": {"on_each_member's_sign": {"agree": 2, "disagree": 0}, "on_each_pair's_order": {"agree": 1, "disagree": 0}}, "all methods": {"on_each_member's_sign": {"agree": 2, "disagree": 0}, "on_each_pair's_order": {"agree": 1, "disagree": 0}}, "HSE06-D3(BJ) against r²SCAN+rVV10": {"on_each_member's_sign": {"agree": 2, "disagree": 0}, "on_each_pair's_order": {"agree": 1, "disagree": 0}, "mean_difference": 0.19, "mean_absolute_difference_as_percent_of_the_mean_size": 15.8, "mean_absolute_difference_in_changes_between_members_as_percent_of_their_mean_size": 5.6}, "rev-vdW-DF2 against r²SCAN+rVV10": {"on_each_member's_sign": {"agree": 2, "disagree": 0}, "on_each_pair's_order": {"agree": 1, "disagree": 0}, "mean_difference": 0.015, "mean_absolute_difference_as_percent_of_the_mean_size": 1.3, "mean_absolute_difference_in_changes_between_members_as_percent_of_their_mean_size": 2.8}, "CCSD(T) on a cluster against r²SCAN+rVV10": {"on_each_member's_sign": {"agree": 2, "disagree": 0}, "on_each_pair's_order": {"agree": 1, "disagree": 0}, "mean_difference": 0.33, "mean_absolute_difference_as_percent_of_the_mean_size": 27.5, "mean_absolute_difference_in_changes_between_members_as_percent_of_their_mean_size": 0.0}, "RPBE against r²SCAN+rVV10": {"on_each_member's_sign": {"agree": 2, "disagree": 0}, "on_each_pair's_order": {"agree": 1, "disagree": 0}, "mean_difference": 0.72, "mean_absolute_difference_as_percent_of_the_mean_size": 60.0, "mean_absolute_difference_in_changes_between_members_as_percent_of_their_mean_size": 5.6}, "ωB97M-V on a cluster against r²SCAN+rVV10": {"on_each_member's_sign": {"agree": 2, "disagree": 0}, "on_each_pair's_order": {"agree": 1, "disagree": 0}, "mean_difference": 0.255, "mean_absolute_difference_as_percent_of_the_mean_size": 21.2, "mean_absolute_difference_in_changes_between_members_as_percent_of_their_mean_size": 2.8}}}, {"quantity": "the adsorption energy, in eV", "methods_and_checks": ["Plane-wave PAW DFT on slabs in VASP 6.6.1, with no zero-point terms. A learned potential proposed the structures, r²SCAN+rVV10 converged them, and any other method is a single point on those. Where 17 saddles from the same search were set against experiments, mostly for small molecules on silicon and metals, r²SCAN+rVV10's energy from the gas was off by 0.38 eV on average (70% of their mean size), and too low in 16. Against seven measured activation energies of eliminations from silanes, halodisilanes and germanes in the gas, r²SCAN+rVV10 with zero-point terms was off by 0.18 eV on average (8%), and missed our mark on the changes between like reactions (0.28 eV off, or about 100% of their mean size). On those molecules ωB97M-V (7%) and CCSD(T) (5%) met our marks. The highest step of one atom's removal didn't predict the measured activation energies of eight whole etches of Si and SiO₂, and missed our mark. Three of those, all by halogens or their atoms, had a stage for which no path to a stable product was found, and the other five were off by 0.8 eV on average (about 80%). These checks, and any counts of repeated searches, are from calculations in our DFT code, another code. The quickest 26 of 28 steps that were searched afresh in both codes had the same sort of outcome, though in one a search found only a part of the path. Their r²SCAN+rVV10 barriers and other energies differed by a mean 0.018 eV (under 2%), and by at most 0.05 eV but for two reaction energies (0.13 and 0.28 eV), whose searches probably found different products. The other 2 weren't compared. RPBE has no dispersion term, so can put a state that dispersion binds, as it does a large adsorbed molecule, far too high. The methods' agreement is therefore also counted without it. A value “on a cluster” is a hybrid's on the slab, corrected to the named method on a cluster that is cut from it, and so isn't independent of that hybrid's."], "members": [{"member": "0, (*O)₂Si(OH)₂, bond to *O (a back bond)", "note": "Its own record lists a doubt.", "r²SCAN+rVV10": -0.54, "CCSD(T) on a cluster": -0.47, "HSE06-D3(BJ)": -0.52, "rev-vdW-DF2": -0.52, "RPBE": -0.23, "ωB97M-V on a cluster": -0.48}, {"member": "1, (*O)Si(OH)₃, bond to *O (a back bond)", "note": "Its own record lists a doubt.", "r²SCAN+rVV10": -0.68, "CCSD(T) on a cluster": -0.59, "HSE06-D3(BJ)": -0.64, "rev-vdW-DF2": -0.65, "RPBE": -0.28, "ωB97M-V on a cluster": -0.6}], "agreement": {"margin": 0.03, "all methods but CCSD(T) on a cluster and RPBE and ωB97M-V on a cluster": {"on_each_member's_sign": {"agree": 2, "disagree": 0}, "on_each_pair's_order": {"agree": 1, "disagree": 0}}, "all methods": {"on_each_member's_sign": {"agree": 2, "disagree": 0}, "on_each_pair's_order": {"agree": 1, "disagree": 0}}, "HSE06-D3(BJ) against r²SCAN+rVV10": {"on_each_member's_sign": {"agree": 2, "disagree": 0}, "on_each_pair's_order": {"agree": 1, "disagree": 0}, "mean_difference": 0.03, "mean_absolute_difference_as_percent_of_the_mean_size": 4.9, "mean_absolute_difference_in_changes_between_members_as_percent_of_their_mean_size": 14.3}, "rev-vdW-DF2 against r²SCAN+rVV10": {"on_each_member's_sign": {"agree": 2, "disagree": 0}, "on_each_pair's_order": {"agree": 1, "disagree": 0}, "mean_difference": 0.025, "mean_absolute_difference_as_percent_of_the_mean_size": 4.1, "mean_absolute_difference_in_changes_between_members_as_percent_of_their_mean_size": 7.1}, "CCSD(T) on a cluster against r²SCAN+rVV10": {"on_each_member's_sign": {"agree": 2, "disagree": 0}, "on_each_pair's_order": {"agree": 1, "disagree": 0}, "mean_difference": 0.08, "mean_absolute_difference_as_percent_of_the_mean_size": 13.1, "mean_absolute_difference_in_changes_between_members_as_percent_of_their_mean_size": 14.3}, "RPBE against r²SCAN+rVV10": {"on_each_member's_sign": {"agree": 2, "disagree": 0}, "on_each_pair's_order": {"agree": 1, "disagree": 0}, "mean_difference": 0.355, "mean_absolute_difference_as_percent_of_the_mean_size": 58.2, "mean_absolute_difference_in_changes_between_members_as_percent_of_their_mean_size": 64.3}, "ωB97M-V on a cluster against r²SCAN+rVV10": {"on_each_member's_sign": {"agree": 2, "disagree": 0}, "on_each_pair's_order": {"agree": 1, "disagree": 0}, "mean_difference": 0.07, "mean_absolute_difference_as_percent_of_the_mean_size": 11.5, "mean_absolute_difference_in_changes_between_members_as_percent_of_their_mean_size": 14.3}}}, {"quantity": "the reaction energy, in eV", "methods_and_checks": ["Plane-wave PAW DFT on slabs in VASP 6.6.1, with no zero-point terms. A learned potential proposed the structures, r²SCAN+rVV10 converged them, and any other method is a single point on those. Where 17 saddles from the same search were set against experiments, mostly for small molecules on silicon and metals, r²SCAN+rVV10's energy from the gas was off by 0.38 eV on average (70% of their mean size), and too low in 16. Against seven measured activation energies of eliminations from silanes, halodisilanes and germanes in the gas, r²SCAN+rVV10 with zero-point terms was off by 0.18 eV on average (8%), and missed our mark on the changes between like reactions (0.28 eV off, or about 100% of their mean size). On those molecules ωB97M-V (7%) and CCSD(T) (5%) met our marks. The highest step of one atom's removal didn't predict the measured activation energies of eight whole etches of Si and SiO₂, and missed our mark. Three of those, all by halogens or their atoms, had a stage for which no path to a stable product was found, and the other five were off by 0.8 eV on average (about 80%). These checks, and any counts of repeated searches, are from calculations in our DFT code, another code. The quickest 26 of 28 steps that were searched afresh in both codes had the same sort of outcome, though in one a search found only a part of the path. Their r²SCAN+rVV10 barriers and other energies differed by a mean 0.018 eV (under 2%), and by at most 0.05 eV but for two reaction energies (0.13 and 0.28 eV), whose searches probably found different products. The other 2 weren't compared. RPBE has no dispersion term, so can put a state that dispersion binds, as it does a large adsorbed molecule, far too high. The methods' agreement is therefore also counted without it. A value “on a cluster” is a hybrid's on the slab, corrected to the named method on a cluster that is cut from it, and so isn't independent of that hybrid's."], "members": [{"member": "0, (*O)₂Si(OH)₂, bond to *O (a back bond)", "note": "Its own record lists a doubt. It's to the lowest product found, which is at another bond or site than the path. The path's own is +0.81 eV in r²SCAN+rVV10.", "r²SCAN+rVV10": 0.04, "HSE06-D3(BJ)": 0.19, "rev-vdW-DF2": 0.15, "RPBE": 0.5}, {"member": "1, (*O)Si(OH)₃, bond to *O (a back bond)", "note": "Its own record lists a doubt.", "r²SCAN+rVV10": 0.9, "CCSD(T) on a cluster": 0.86, "HSE06-D3(BJ)": 0.85, "rev-vdW-DF2": 0.77, "RPBE": -0.14, "ωB97M-V on a cluster": 0.84}], "agreement": {"margin": 0.03, "all methods but RPBE and CCSD(T) on a cluster and ωB97M-V on a cluster": {"on_each_member's_sign": {"agree": 2, "disagree": 0}, "on_each_pair's_order": {"agree": 1, "disagree": 0}}, "all methods": {"on_each_member's_sign": {"agree": 1, "disagree": 1}, "on_each_pair's_order": {"agree": 0, "disagree": 1}}, "HSE06-D3(BJ) against r²SCAN+rVV10": {"on_each_member's_sign": {"agree": 2, "disagree": 0}, "on_each_pair's_order": {"agree": 1, "disagree": 0}, "mean_difference": 0.05, "mean_absolute_difference_as_percent_of_the_mean_size": 21.3, "mean_absolute_difference_in_changes_between_members_as_percent_of_their_mean_size": 23.3}, "rev-vdW-DF2 against r²SCAN+rVV10": {"on_each_member's_sign": {"agree": 2, "disagree": 0}, "on_each_pair's_order": {"agree": 1, "disagree": 0}, "mean_difference": -0.01, "mean_absolute_difference_as_percent_of_the_mean_size": 25.5, "mean_absolute_difference_in_changes_between_members_as_percent_of_their_mean_size": 27.9}, "RPBE against r²SCAN+rVV10": {"on_each_member's_sign": {"agree": 1, "disagree": 1}, "on_each_pair's_order": {"agree": 0, "disagree": 1}, "mean_difference": -0.29, "mean_absolute_difference_as_percent_of_the_mean_size": 159.6, "mean_absolute_difference_in_changes_between_members_as_percent_of_their_mean_size": 174.4}}}]}